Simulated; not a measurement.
{"material": "amorphous SiO₂/largely crystalline HfO₂ with an oxide layer of 50% Ba and 50% W", "family": "dipole layers between amorphous silica and largely crystalline hafnia", "design": {"dopant": "Ba", "codopant": "W", "share": 50}, "added_cations_1e14_per_cm2": {"Ba": 3.63, "W": 3.63}, "method": "Learned potentials made this structure. NEP89 quenched the two films, and PET-MAD relaxed them, and then, with every mass set to 25 u, melted the middle of the stack at 5000 K, held it at 3200 K for 4.5 ps, cooled it to 1400 K in 9 ps and then to 100 K, and relaxed it. r²SCAN at 500 eV (PAW, Γ point, dipole correction) then relaxed it for up to 12 steps, towards 0.12 eV/Å. Atoms tagged 0 stayed where the potentials put them, and those tagged 2 moved as one body. The undoped stacks' and crystalline oxides' values were calculated beforehand in the DFT code, with the same PAW files. A threshold shift is the vacuum step of a blank, which is the same stack with a layer of HfO₂, less this stack's.", "check_against_measurements": "This method missed its check: for six elements, differences between mean shifts were 0.32 V off, where 0.25 was allowed and predicting no change gives 0.44. That supports a large change's direction, and not its size. The other quantities are unchecked. No measured shift was compared for Ba. No measured shift was compared for W.", "limits": "There is no silicon channel, gate metal or fixed charge, and the layer was put at the interface by hand. The potentials have no explicit long-range electrostatics. PET-MAD's energies favour large dipoles more than r²SCAN's do, so it probably exaggerates differences between layers. The slab's free faces can set its gap. The melt's height is fixed by an assumed volume for each oxide, which the added thickness mostly repeats.", "note": "This is one small glass. Its step scatters from glass to glass by 0.6 to 1.2 V, depending on the layer, so only the mean of many is a prediction. A state's shares are as the DFT code divides it among the atoms, and another division would give other shares.", "zero_of_the_shifts": "The blank only adds HfO₂ to HfO₂, which should shift nothing, yet its vacuum step lies 0.26 ± 0.05 V from that of the stack with no layer, for an unknown cause. So the zero of these shifts is unsure by about that much, and those from the blank were mostly more negative than the measured ones.", "threshold_shift_of_all_cells_V": {"mean": -0.804, "standard_error": 0.086, "cells": 128, "mean_from_the_stack_with_no_layer": -0.54}, "r2SCAN": {"vacuum_step_hafnia_less_silica_eV": -0.635, "slab_gap_eV": 3.082, "highest_filled_state_shares": {"Si": 0.0, "O": 0.94, "Hf": 0.05, "W": 0.0, "Ba": 0.0}, "lowest_empty_state_shares": {"Si": 0.0, "O": 0.37, "Hf": 0.05, "W": 0.56, "Ba": 0.01}, "threshold_shift_V": -1.507, "largest_force_left_eV_per_angstrom": 0.069, "dopants": {"Ba": {"effective_coordination_number": 6.52, "oxygen_bond_angstrom": 2.761, "share_of_its_oxygens_on_Si": 0.41, "share_of_its_oxygens_on_Hf": 0.5}, "W": {"effective_coordination_number": 4.52, "oxygen_bond_angstrom": 1.837, "share_of_its_oxygens_on_Si": 0.11, "share_of_its_oxygens_on_Hf": 0.63}}, "Si_O_Si_bridges": 44, "oxygens_on_one_Si": 8, "O_O_bonds": 0}, "structure_from_the_learned_potentials": {"cell_angstrom": [10.5, 10.5, 30.0], "elements": "Si Si O O O Si O Si Si O O Si O O Si O O O O O O Si O O Si Si Si Si O O O Si O O O O Si O Si O O O O O Si O O O Si O O Si O Si O O Si O O O Si O Si O O O O O Si O Si O Hf O Hf O O O O O O O O O Hf Hf Hf Hf O O O O O O O Hf Hf Hf O O O O O Hf Hf O O O O Hf O Hf O O O Hf O Hf Hf O Hf O O Hf O O O O Hf Hf Hf O Hf O O O O O Hf O Hf O O O O O W O O O Ba W O Ba O W O O Ba W O O O O O O Ba O", "tags": "110100111011100001001011010000100110001000000011011111000101111100111011111111111121212121222112112221222221222212122122121212212121112121111222111111111111111111111111", "positions_angstrom": [[8.884, 7.885, 12.983], [5.678, 7.503, 9.434], [6.332, 1.3, 5.137], [4.424, 0.416, 12.373], [5.314, 8.679, 8.344], [4.929, 1.329, 5.991], [6.144, 1.805, 10.904], [8.668, 3.702, 10.396], [0.453, 10.239, 13.65], [9.841, 3.925, 6.864], [7.531, 4.029, 11.527], [8.822, 1.098, 11.951], [1.422, 3.399, 11.549], [1.359, 10.039, 5.384], [8.41, 9.022, 7.331], [3.289, 8.158, 5.564], [5.456, 6.79, 6.36], [9.972, 4.653, 10.549], [3.045, 9.826, 7.576], [9.927, 9.384, 6.902], [4.426, 6.561, 9.957], [8.284, 3.799, 7.326], [3.693, 2.558, 10.984], [1.418, 4.897, 14.712], [10.483, 0.13, 6.029], [3.224, 0.56, 13.463], [7.74, 1.018, 5.911], [6.879, 6.454, 7.055], [4.402, 2.863, 6.071], [0.426, 1.409, 6.899], [9.992, 9.012, 13.343], [3.821, 6.833, 6.343], [3.861, 0.31, 5.3], [9.297, 8.198, 16.294], [3.266, 4.798, 12.745], [8.003, 7.577, 6.726], [0.567, 2.962, 7.29], [3.082, 6.84, 7.821], [0.925, 4.031, 10.133], [7.867, 2.301, 6.898], [8.279, 9.181, 8.923], [9.19, 0.723, 5.158], [6.716, 6.516, 8.674], [3.444, 5.372, 5.716], [4.472, 10.071, 8.35], [1.948, 3.514, 6.716], [7.715, 1.809, 12.936], [4.278, 0.148, 9.836], [2.856, 9.693, 5.946], [1.138, 7.438, 15.163], [9.128, 2.163, 10.763], [3.345, 5.756, 8.993], [6.47, 8.267, 10.622], [10.069, 7.036, 15.44], [8.104, 3.951, 8.917], [0.556, 2.949, 8.908], [3.469, 4.04, 6.666], [5.463, 3.365, 13.042], [7.447, 10.14, 6.693], [3.701, 10.376, 14.826], [6.599, 2.78, 12.161], [10.093, 0.997, 12.993], [2.913, 3.248, 12.248], [2.794, 2.159, 13.454], [3.98, 4.497, 8.171], [5.157, 0.792, 7.524], [2.001, 5.195, 9.705], [8.286, 10.23, 11.312], [4.631, 1.226, 10.981], [7.414, 4.981, 6.63], [8.016, 8.838, 10.508], [8.912, 7.739, 11.327], [7.758, 6.432, 20.752], [9.304, 0.833, 16.653], [5.832, 9.233, 19.581], [4.166, 2.298, 19.122], [0.626, 1.99, 18.5], [6.634, 1.364, 16.915], [7.397, 8.2, 13.442], [0.142, 9.772, 18.359], [5.803, 2.838, 21.241], [0.884, 4.377, 20.045], [2.368, 9.58, 24.854], [7.167, 2.954, 19.09], [2.366, 2.896, 23.329], [5.285, 3.9, 19.498], [5.865, 8.145, 23.335], [9.221, 8.3, 18.295], [4.116, 6.741, 22.849], [9.159, 5.202, 21.12], [9.367, 9.576, 24.859], [7.616, 9.263, 23.042], [2.365, 1.52, 24.801], [0.411, 7.301, 19.138], [6.646, 6.836, 16.195], [4.118, 0.23, 24.426], [1.901, 9.036, 19.208], [7.495, 1.78, 20.769], [2.366, 6.77, 24.804], [0.616, 9.263, 23.039], [0.619, 6.742, 22.848], [5.946, 5.435, 20.766], [0.616, 4.013, 23.036], [5.866, 2.897, 23.329], [7.617, 0.229, 24.427], [2.364, 4.328, 24.855], [7.615, 6.743, 22.848], [3.635, 5.116, 19.607], [4.115, 1.492, 22.845], [7.617, 5.48, 24.428], [0.619, 1.491, 22.843], [9.366, 2.896, 23.329], [9.369, 2.476, 21.217], [5.868, 4.324, 24.858], [2.431, 7.992, 17.605], [4.116, 5.48, 24.43], [7.618, 1.492, 22.844], [2.658, 8.834, 15.815], [0.617, 5.479, 24.427], [9.367, 6.767, 24.802], [0.769, 2.327, 20.522], [4.117, 4.014, 23.041], [2.398, 7.67, 20.928], [9.366, 8.146, 23.333], [1.859, 0.45, 20.318], [4.12, 9.266, 23.038], [9.366, 1.516, 24.797], [9.85, 5.724, 16.374], [2.368, 8.146, 23.332], [3.811, 1.131, 20.628], [0.617, 0.23, 24.425], [4.942, 7.366, 18.89], [4.225, 6.606, 20.707], [8.871, 3.396, 17.237], [5.866, 9.574, 24.863], [4.662, 8.417, 16.437], [9.367, 4.326, 24.856], [2.553, 2.706, 21.293], [7.873, 5.177, 16.929], [5.928, 7.995, 21.152], [0.351, 6.163, 20.785], [5.868, 1.514, 24.796], [7.617, 4.014, 23.039], [5.864, 6.765, 24.804], [5.997, 0.364, 20.661], [3.912, 9.768, 19.523], [0.747, 0.919, 17.016], [1.896, 10.244, 12.914], [8.225, 6.514, 18.732], [1.055, 2.304, 15.981], [6.681, 9.666, 15.351], [8.09, 1.81, 17.741], [0.835, 10.211, 15.243], [5.944, 5.819, 13.581], [7.346, 9.092, 18.32], [2.213, 6.123, 13.686], [3.423, 7.415, 14.2], [8.452, 0.812, 19.235], [1.641, 4.738, 17.548], [5.085, 6.742, 17.12], [7.532, 4.564, 15.161], [5.96, 5.052, 17.868], [3.903, 5.743, 16.315], [2.311, 0.022, 17.263], [9.237, 7.844, 21.122], [9.395, 6.646, 13.967], [9.733, 3.596, 14.307], [1.198, 6.652, 12.423]]}, "structure_after_r2SCAN": {"cell_angstrom": [10.5, 10.5, 30.0], "elements": "Si Si O O O Si O Si Si O O Si O O Si O O O O O O Si O O Si Si Si Si O O O Si O O O O Si O Si O O O O O Si O O O Si O O Si O Si O O Si O O O Si O Si O O O O O Si O Si O Hf O Hf O O O O O O O O O Hf Hf Hf Hf O O O O O O O Hf Hf Hf O O O O O Hf Hf O O O O Hf O Hf O O O Hf O Hf Hf O Hf O O Hf O O O O Hf Hf Hf O Hf O O O O O Hf O Hf O O O O O W O O O Ba W O Ba O W O O Ba W O O O O O O Ba O", "tags": "110100111011100001001011010000100110001000000011011111000101111100111011111111111121212121222112112221222221222212122122121212212121112121111222111111111111111111111111", "positions_angstrom": [[8.945, 7.829, 12.81], [5.655, 7.492, 9.422], [6.332, 1.3, 5.137], [4.46, 0.443, 12.351], [5.314, 8.679, 8.344], [4.929, 1.329, 5.991], [6.132, 1.81, 10.805], [8.668, 3.675, 10.386], [0.448, 10.176, 13.457], [9.841, 3.925, 6.864], [7.523, 4.008, 11.503], [8.744, 1.05, 11.898], [1.456, 3.397, 11.541], [1.359, 10.039, 5.384], [8.41, 9.022, 7.331], [3.289, 8.158, 5.564], [5.456, 6.79, 6.36], [9.971, 4.613, 10.571], [3.045, 9.826, 7.576], [9.927, 9.384, 6.902], [4.417, 6.541, 9.952], [8.284, 3.799, 7.326], [3.668, 2.537, 10.903], [1.383, 4.815, 14.486], [10.483, 0.13, 6.029], [3.216, 0.605, 13.398], [7.74, 1.018, 5.911], [6.879, 6.454, 7.055], [4.402, 2.863, 6.071], [0.426, 1.409, 6.899], [10.161, 8.881, 12.99], [3.821, 6.833, 6.343], [3.861, 0.31, 5.3], [9.194, 8.05, 16.089], [3.318, 4.842, 12.624], [8.003, 7.577, 6.726], [0.567, 2.962, 7.29], [3.082, 6.84, 7.821], [0.931, 4.018, 10.14], [7.867, 2.301, 6.898], [8.279, 9.181, 8.923], [9.19, 0.723, 5.158], [6.716, 6.516, 8.674], [3.444, 5.372, 5.716], [4.472, 10.071, 8.35], [1.948, 3.514, 6.716], [7.634, 1.767, 12.872], [4.25, 0.119, 9.832], [2.856, 9.693, 5.946], [1.079, 7.311, 14.996], [9.093, 2.127, 10.731], [3.329, 5.749, 8.99], [6.421, 8.248, 10.622], [10.013, 6.91, 15.269], [8.104, 3.951, 8.917], [0.556, 2.949, 8.908], [3.469, 4.04, 6.666], [5.372, 3.349, 12.898], [7.447, 10.14, 6.693], [3.623, 10.371, 14.75], [6.558, 2.763, 12.09], [10.0, 0.918, 12.934], [2.982, 3.272, 12.205], [2.852, 2.208, 13.428], [3.98, 4.497, 8.171], [5.157, 0.792, 7.524], [1.978, 5.194, 9.676], [8.218, 10.185, 11.271], [4.624, 1.225, 10.937], [7.414, 4.981, 6.63], [7.971, 8.796, 10.474], [8.881, 7.639, 11.162], [7.507, 6.331, 20.422], [9.101, 0.723, 16.343], [5.581, 9.114, 19.252], [3.938, 2.192, 18.772], [0.38, 1.911, 18.22], [6.441, 1.334, 16.561], [7.491, 8.24, 13.292], [-0.062, 9.71, 18.063], [5.528, 2.686, 20.898], [0.658, 4.281, 19.738], [2.116, 9.458, 24.521], [6.95, 2.83, 18.776], [2.114, 2.774, 22.996], [5.089, 3.772, 19.157], [5.614, 8.023, 23.001], [8.998, 8.244, 18.074], [3.864, 6.62, 22.515], [8.919, 5.122, 20.805], [9.116, 9.454, 24.526], [7.364, 9.142, 22.709], [2.114, 1.398, 24.468], [0.188, 7.244, 18.854], [6.473, 6.748, 15.862], [3.866, 0.109, 24.093], [1.676, 8.954, 18.974], [7.258, 1.646, 20.434], [2.115, 6.648, 24.471], [0.364, 9.142, 22.706], [0.367, 6.621, 22.514], [5.711, 5.293, 20.449], [0.364, 3.892, 22.703], [5.614, 2.775, 22.996], [7.366, 0.108, 24.094], [2.112, 4.207, 24.522], [7.363, 6.622, 22.515], [3.432, 4.993, 19.236], [3.863, 1.371, 22.512], [7.365, 5.358, 24.094], [0.367, 1.37, 22.51], [9.115, 2.774, 22.995], [9.118, 2.377, 20.893], [5.616, 4.203, 24.525], [2.276, 7.936, 17.391], [3.864, 5.358, 24.096], [7.366, 1.37, 22.511], [2.557, 8.773, 15.637], [0.365, 5.358, 24.093], [9.115, 6.645, 24.468], [0.527, 2.218, 20.234], [3.865, 3.892, 22.708], [2.172, 7.548, 20.633], [9.115, 8.024, 23.0], [1.629, 0.355, 20.032], [3.868, 9.144, 22.704], [9.115, 1.394, 24.464], [9.768, 5.567, 16.14], [2.116, 8.024, 22.998], [3.606, 1.046, 20.31], [0.366, 0.109, 24.092], [4.764, 7.217, 18.599], [3.997, 6.461, 20.38], [8.651, 3.311, 16.94], [5.614, 9.452, 24.53], [4.535, 8.345, 16.259], [9.115, 4.205, 24.523], [2.324, 2.609, 20.96], [7.74, 5.116, 16.603], [5.679, 7.874, 20.83], [0.117, 6.05, 20.455], [5.616, 1.392, 24.463], [7.365, 3.892, 22.706], [5.612, 6.643, 24.471], [5.773, 0.23, 20.338], [3.674, 9.662, 19.261], [0.559, 0.79, 16.778], [1.896, 10.351, 12.76], [8.008, 6.429, 18.401], [0.864, 2.16, 15.708], [6.465, 9.641, 15.099], [7.903, 1.709, 17.411], [0.734, 10.052, 15.055], [5.943, 5.871, 13.269], [7.095, 8.995, 17.98], [2.176, 6.113, 13.545], [3.323, 7.503, 13.975], [8.23, 0.688, 18.912], [1.542, 4.46, 17.262], [4.937, 6.621, 16.822], [7.472, 4.56, 14.806], [5.795, 4.934, 17.523], [3.718, 5.703, 15.97], [2.15, -0.015, 17.081], [8.945, 7.783, 20.751], [9.393, 6.567, 13.766], [9.697, 3.582, 14.044], [1.192, 6.561, 12.227]]}, "run_times": ["melt and quench of 2 cells with the learned potential PET-MAD, 64 runs (168 atoms): 2,217 to 6,016 s each on 4 vCPUs (AMD EPYC, Intel Xeon).", "r²SCAN relaxation, 128 runs (168 atoms): 144 to 1,282 s each on 16 vCPUs (AMD EPYC, Intel Xeon).", "HSE06 single point, 4 runs (168 atoms): 447 to 1,241 s each on 16 vCPUs (AMD EPYC, Intel Xeon)."]}